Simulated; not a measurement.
{"formula": "YbGa4", "space_group": "C2/m", "property": "Seebeck coefficient against doping and temperature", "of": {"carriers": "electrons"}, "method": {"name": "Boltzmann equation at a constant relaxation time, on r²SCAN's bands with spin–orbit coupling", "program": "The DFT code and BoltzTraP2 26.3.1", "known_error": "In our tests on six undoped semimetals at 300 K, it had the wrong sign in four, and missed the measured coefficients by 9 to 177 μV/K. In later tests with the DFT code on ScAs and WSi₂, whose bands overlap by over 1 eV, it had the right signs, and missed their small coefficients by up to 7 μV/K. Our only test on a doped crystal whose bands overlap by over 0.1 eV in r²SCAN was Cu₃SbSe₄, which is really a semiconductor, and there it missed measured coefficients by up to 340 μV/K."}, "notes": ["Each mass is that of one parabolic band with as many electrons and the same conductivity or Seebeck coefficient. Those are of the electrons alone, and count the undoped crystal's own among them.", "The values without an axis are for grains of all orientations side by side. In so low a symmetry the axes are the conductivity's principal ones, which are found anew at each doping and temperature.", "While one sign of carrier conducts, the coefficient depends on how the relaxation time changes with energy, and not on its length. The second set of values has scattering in proportion to the density of states, which in doped crystals missed measurements by more, nearly always falling short, and sometimes had the wrong sign. Among undoped semimetals it had the measured sign in CoSi, NbP, NbAs, TaAs and ScAs, but on r²SCAN's bands not in Fe₂VAl.", "Doping only moves the Fermi level in the static crystal's bands, which is crude at 10²¹ per cm³. Phonon drag and polarons are left out, and whether the crystal can be so doped or so heated isn't calculated.", "The remaining notes are on the crystal's structure and ground state.", "r²SCAN binds trivalent Yb too weakly, by about 0.6 eV for each Yb atom beyond its usual error, and divalent YbCl₂ by 0.4, in our tests against measurement. It also puts Yb's filled 4f levels too high, which narrows the gap of a compound of divalent Yb or closes it."], "caution": "Some of these results are doubtful; see the notes after them.", "structure": {"cell": {"a": 6.074, "b": 6.045, "c": 6.025, "beta": 119.03}, "sites": [["Yb", "2a", 0, 0, 0], ["Ga", "4h", 0, 0.2313, 0.5], ["Ga", "4i", 0.4056, 0, 0.7702]], "relaxed_in": "r²SCAN", "starting_structure": "a measured one from the Crystallography Open Database"}, "values": {"seebeck_coefficient_microvolt_per_K": null}, "ground_state": {"method": "r²SCAN", "program": "dft", "energy_above_hull_meV_per_atom": 0, "magnetic_order": "none"}, "notes_on_the_results": {"notes": ["The interpolation misses further points by about 32 meV, which is more than our check allows. So the figures are only a guide, and aren't counted as this crystal's values.", "The undoped crystal's own electrons and holes change the coefficient by 10 μV/K or more up to 10²¹ per cm³ at 300 K, up to 10²¹ at 600 K and up to 10²¹ at 900 K, and the second set's often at heavier doping and lower temperature too. Those values hang on the overlap, and on giving electrons and holes the same relaxation time. r²SCAN can close a real gap.", "The bands have an overlap of 0.43 eV, against an overlap of 0.79 eV without spin–orbit coupling. A narrow gap or an overlap can change much with the method, and these results with it. r²SCAN puts empty f bands too low and filled ones too high, so these results would be unreliable if the narrow f bands of Yb lay near a band edge, which this calculation doesn't tell.", "Within 0.3 eV of their bottom, the conduction bands have minima at a point near k = (0.19, 0, −0.08) (2 valleys), at a point near k = (0.02, 0.21, 0.06) (4 valleys, 0.04 eV higher), at a point near k = (0.3, 0.32, −0.28) (4 valleys, 0.05 eV higher), at a point near k = (1, 0, −0.25) (2 valleys, 0.06 eV higher) and further off at other points. Here k is in the reciprocal axes of the conventional cell. Valleys with a barrier of under 15 meV between them count as one.", "BoltzTraP2 interpolated the bands from 648 k-points that symmetry leaves distinct, and misses further points in and around the overlap by about 32 meV.", "If the real crystal has a gap, even HSE06 may leave it too narrow or closed, since the structure was relaxed without one, which can move the bonds that set it.", "The undoped values hang on the overlap, and the coefficient above all on the assumption that electrons and holes have the same relaxation time.", "The highest power factor is sought among the dopings of 10¹⁷ to 10²¹ per cm³ that give the coefficient the carriers' own sign, and leave the Fermi level within 0.5 eV of the overlap. At 300, 600 and 900 K it is still rising at one of those limits. At 300, 600 and 900 K its coefficient is under 100 μV/K in size, so the carriers' own conduction of heat would leave a poor thermoelectric.", "The remaining notes are on the crystal's structure and ground state.", "Spin–orbit coupling takes the ground state's density of states at the Fermi level from 0.24 to 0.37 per eV per atom."]}, "run_times": {"this_property": ["r²SCAN+SOC single point with band energies, 3 runs (5 atoms, 512 k-points): from 18 s (bands at 113 k-points) to 27 s (bands at 308 k-points) on 16 vCPUs (AMD EPYC), summing to 67 s.", "BoltzTraP2, band interpolation and Boltzmann transport (5 atoms, 11 bands, 648 irreducible k-points): 15 s on 4 vCPUs (AMD EPYC).", "BoltzTraP2, band interpolation and search for valleys (5 atoms, 11 bands, 648 irreducible k-points): 8 s on 4 vCPUs (AMD EPYC).", "Together these used 19 vCPU-minutes."]}}